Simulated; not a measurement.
{"formula": "CsRb3I4", "space_group": "Cmmm", "property": "band gap", "method": {"name": "HSE06, without phonons or spin–orbit coupling, but for the values that name the coupling", "program": "dft"}, "notes": ["The change that spin–orbit coupling makes to the gap is from HSE06 made self-consistent with it."], "values": {"band_gap_eV": 4.91, "gap_type": "direct", "valence_top_at": "Γ", "conduction_bottom_at": "Γ", "least_direct_gap_eV": 4.91, "band_gap_with_spin_orbit_eV": 4.57, "least_direct_gap_with_spin_orbit_eV": 4.57}, "structure": {"cell": {"a": 10.48, "b": 14.8, "c": 5.225}, "sites": [["Cs", "2a", 0, 0, 0], ["Rb", "2b", 0.5, 0, 0], ["Rb", "4f", 0.25, 0.25, 0.5], ["I", "4h", 0.2601, 0, 0.5], ["I", "4i", 0, 0.2549, 0]], "relaxed_in": "r²SCAN+rVV10", "starting_structure": "a calculated one from the Alexandria database"}, "ground_state": {"method": "r²SCAN+rVV10", "program": "dft", "energy_above_hull_meV_per_atom": 13, "band_gap_eV": 4.4, "band_gap_with_spin_orbit_eV": 4.09, "magnetic_order": "none"}, "notes_on_the_results": {"on_the_method": {"known_error": "In our tests on ten ionic halides to which it gave 4 to 6 eV, HSE06 was 1.1 to 2.6 eV narrower than the measured band gap."}}, "run_times": {"this_property": ["HSE06 single point with band energies (8 atoms, 12 k-points, bands at 4 k-points): 21 s on 16 vCPUs (Intel Xeon).", "HSE06 single point (8 atoms, 12 k-points): 9 s on 16 vCPUs (Intel Xeon).", "HSE06+SOC single point (8 atoms, 12 k-points): 90 s on 16 vCPUs (Intel Xeon).", "Together these used 32 vCPU-minutes."]}}